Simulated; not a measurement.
{"capacitor": "A film of wurtzite Al₀.₈₆B₀.₁₄N (0001), 8 cation planes thick, at the polar bulk's lattice, between Ti(0001) electrodes", "model": "It's a periodic stack at 0 K, which starts as one domain with abrupt, coherent interfaces, though the search may move their outermost anions. One slab of the electrode joins the film's top to the next image's bottom, which shorts the capacitor. The cell's area is 55.8 Å², each plane has 7 of the film's cations, and the electrodes are strained onto it. The alloy is one ordered arrangement, with the same composition in every layer, and its rarer cations in zigzag chains of neighbours across the film, so its gap can differ from a random alloy's. Unless a change is named, the film starts stoichiometric, in whole bilayers. Polarisation is counted from the flat, layered form's, so it points to the metal-polar face.", "method": "Plane-wave PAW DFT in VASP 6.6.1 at 520 eV, with 4 irreducible k-points, Gaussian smearing of 0.15 eV and no spin. For each face the learned potential PET-MAD proposed structures, from a basin-hopping search of the registry and the outermost atoms' places, at one orientation of the electrode. Where it found several low ones, they were ranked by three DFT steps each, in a film of 6 cation planes whose middle was held as in the bulk. The whole stack's atoms and its third cell vector were then relaxed in r²SCAN+rVV10, with PET-MAD proposing the steps. Every other method is a single point on that structure. A barrier is the distance from the Fermi level to the film's band edge, extrapolated to its outermost cations along the straight line of the electrostatic potential at its middle's atoms, whose slope is the field. In a polar (001) fluorite that line is fitted with a tail from each face, which falls to 31% a plane, so its field is the one that the middle would have without the faces' distortions. r²SCAN+rVV10's edges are those of a crystal that repeats the film's middle, on a Γ-centred mesh and without spin–orbit coupling. Each other method's edges are those, moved by its difference from r²SCAN+rVV10 in the bulk. r²SCAN+rVV10, PBEsol, LDA and RPBE, whose gaps are too small, are each self-consistent in the whole stack. The values with HSE06's edges keep r²SCAN+rVV10's potential and Fermi level in the stack. The polarisation is the Berry phase of the crystal that repeats the middle, and the displacement field adds the electrons' response to the film's field, by PBEsol's optical permittivity. A layer's offset is null where it lacks a fifth or more of the bulk's anions. A contact is a pair within 1.2 times the sum of its covalent radii, and isn't a bond where anions lie between two metals.", "known_errors": "These ideal interfaces miss our marks against measured ones, which are rough, oxidised and full of defects. Our 52 barriers with HSE06's edges are a mean of 0.6 eV (28%) off, counting three that we couldn't calculate as wholly wrong, and their changes between electrodes 0.47 eV (94%), with 71% of signs right. In GaN the Fermi level always came out too near the valence band, by up to 1.2 eV. In our own tests, HSE06 in the whole stack differed from its edges alone by a mean of 0.15 eV, and by up to 0.7 (25%). An electrode twice as thick moved two stacks' barriers by up to 0.07 eV (3%), and Quantum ESPRESSO matched VASP's PBEsol barriers to a mean of 0.01 eV (under 1%). The barriers' changes on switching also miss our mark. Eight are a mean of 0.7 eV (130%) from measured ones, which is worse than guessing no change. SrRuO₃'s screening length on BaTiO₃ is 2.1 and 3.4 times two measured ones. An electrode twice as thick moved two stacks' changes by 0.05 eV (14 and 10%). Faces of nearly the same energy can have very different barriers, and the search can miss a lower one. Between HfO₂, Hf₀.₅Zr₀.₅O₂ and ZrO₂ on one electrode, beyond the usual shift between those films, 30% of the barriers differed by over 0.25 eV (14% of their mean), and the worst by 2.5 eV, which can reverse the change on switching. So such a difference may come from the face that was found, and not from the film or electrode.", "numerical_checks": "The relaxation took 15 DFT points, and left a largest force of 0.013 eV/Å. A single point with spin ended with moments of up to 0.34 µB, on Ti, and an energy 0.023 eV a cell lower.", "doubts": ["Some of these results are doubtful; see the notes after them."], "the_film's_bulk": {"lattice": "stress-free", "atoms_in_its_cell": 28, "that_cell's_r²SCAN+rVV10_edges_A": [8.015, 8.035, 4.827], "angles_deg": [90.0, 90.0, 120.0], "gaps_eV": {"r²SCAN+rVV10": 5.15, "PBEsol": 4.47, "LDA": 4.57, "RPBE": 4.58, "TASK": 6.17, "HSE06": 5.92}, "the_polar_phase's_r²SCAN+rVV10_polarisation_across_the_film_uC_per_cm2": 138.1, "its_PBEsol_optical_permittivity": 4.79}, "the_electrodes": {"crystal": "hcp Ti", "face": "Ti(0001)", "r²SCAN+rVV10_bulk_a_b_c_A": [2.927, 2.927, 4.626], "principal_strains_to_fit_the_film_percent": [3.8, 3.5], "atomic_planes": 6, "atoms_in_its_first_plane": {"Ti": 7}}, "polarised_upwards": {"outcome": "Its middle is no longer one crystal: its layers differ, or its cells side by side do, as in domains. So no barrier or polarisation is given.", "between_the_outermost_cation_planes_A": 17.29, "r²SCAN+rVV10_cation_planes_from_the_bottom": {"height_A": [0.0, 2.4, 4.81, 7.22, 9.64, 12.07, 14.61, 17.29], "cations'_offset_above_their_layer's_anions_A": [1.02, 0.55, 0.56, 0.56, 0.56, 0.56, 0.56, -0.38], "that_offset_in_the_bulk_A": [0.56, 0.56, 0.56, 0.56, 0.56, 0.56, 0.56, 0.56], "states_at_the_Fermi_level_per_eV_and_cation": [0.017, 0.0013, 0.00012, 2.5e-05, 7e-05, 0.0007, 0.0074, 0.037], "cations'_mean_Bader_charge_e": [1.94, 2.36, 2.36, 2.36, 2.36, 2.36, 2.25, 0.91]}, "r²SCAN+rVV10_interfaces": {"bottom": {"outermost_cations_to_the_electrode's_first_plane_A": 2.14, "that_plane's_buckling_A": 0.12, "outermost_non-metals'_heights_beyond_those_cations_A": {"N": [0.44, 0.57, 0.66, 0.66, 0.69, 0.82, 3.33]}, "contacts_from_the_film_to_the_electrode": [{"pair": "N–Ti", "per_nm2": 41.3, "shortest_and_mean_A": [2.03, 2.23]}, {"pair": "Al–Ti", "per_nm2": 32.3, "shortest_and_mean_A": [2.59, 2.75]}, {"pair": "B–Ti", "per_nm2": 1.8, "shortest_and_mean_A": [2.69, 2.69]}], "this_face_has_reacted": "The electrode took 2 of the film's N in each cell, against 7 of its cations in a plane.", "Bader_charge_of_the_electrode's_nearer_half_e_per_nm2": 10.67, "outermost_non-metals'_mean_Bader_charges_e": {"N": -2.25}, "search": "PET-MAD relaxed 192 structures, and DFT tried 4. In J/m² over the chosen one they had 0.00, 0.17, 0.08, 0.27 in r²SCAN+rVV10, roughly, and 0.00, 0.03, 0.17, 0.21 on PET-MAD."}, "top": {"outermost_cations_to_the_electrode's_first_plane_A": 2.17, "that_plane's_buckling_A": 0.29, "outermost_non-metals'_heights_beyond_those_cations_A": {"N": [-0.86, -0.83, -0.81, -0.79, -0.58, 3.25, 3.28]}, "contacts_from_the_film_to_the_electrode": [{"pair": "N–Ti", "per_nm2": 21.5, "shortest_and_mean_A": [2.02, 2.09]}, {"pair": "B–Ti", "per_nm2": 3.6, "shortest_and_mean_A": [2.29, 2.33]}, {"pair": "Al–Ti", "per_nm2": 32.3, "shortest_and_mean_A": [2.67, 2.85]}], "the_film_is_reconstructed_here": "Its outermost cations lie up to 1.1 Å from the bulk's sites, and its atoms under the outermost cations lie up to 0.6 Å from the bulk's sites.", "this_face_has_reacted": "The electrode took 2 of the film's N in each cell, against 7 of its cations in a plane.", "Bader_charge_of_the_electrode's_nearer_half_e_per_nm2": 12.24, "outermost_non-metals'_mean_Bader_charges_e": {"N": -2.29}, "search": "PET-MAD relaxed 192 structures, and DFT tried 4. In J/m² over the chosen one they had 0.06, 0.00, 0.32, 0.30 in r²SCAN+rVV10, roughly, and -0.01, 0.00, 0.24, 0.25 on PET-MAD."}}, "r²SCAN+rVV10_structure": {"formula": "N56B8Al48Ti42", "cell_A": [[8.015, 0.0, 0.0], [-4.021, 6.956, 0.0], [-2.179, 2.312, 33.094]], "only_these_atoms_are_printed": "those from 0.7 Å inside the outermost cations' planes to 3.7 Å outside", "atoms_x_y_z_A": "N 4.06 2.36 -3.33; Ti 5.78 2.81 -2.22; Ti 3.50 0.74 -2.16; Ti 0.11 4.77 -2.16; Ti -2.85 5.77 -2.14; Ti 0.58 1.77 -2.11; Ti 2.91 3.52 -2.11; Ti 2.44 6.77 -2.11; N 6.89 1.52 -0.82; N 1.12 3.40 -0.69; N -1.65 4.48 -0.66; N 0.65 6.34 -0.66; N 1.61 0.37 -0.57; N 3.63 5.79 -0.44; Al 5.19 1.15 -0.11; Al 4.53 4.05 -0.09; Al 1.91 5.03 -0.03; Al 2.41 2.07 -0.02; Al -0.57 3.09 -0.01; Al -1.08 6.11 0.05; B -3.60 6.86 0.20; N -1.13 6.08 16.71; Al 4.13 2.37 17.17; Al 1.41 3.31 17.19; Al -1.51 4.24 17.24; Al 0.75 6.39 17.26; Al 3.66 5.35 17.27; Al 7.03 1.41 17.31; B -2.16 6.65 17.63; Ti 0.31 0.02 19.29; Ti 2.51 1.98 19.40; Ti 2.00 5.01 19.45; Ti -0.89 5.89 19.49; Ti 4.85 3.88 19.51; Ti -0.32 3.04 19.56; Ti 5.36 0.95 19.58; N 0.86 1.60 20.55; N 2.61 6.59 20.58"}}, "notes_on_the_results": {"doubts": ["In this stack, the film didn't keep its starting state throughout. Its middle is no longer one crystal: its layers differ, or its cells side by side do, as in domains. So no barrier or polarisation is given.", "In this stack, the bottom electrode's planes 1 and 2, counted from the film, rearranged, with atoms up to 1.0 Å (rms) from its crystal's sites.", "In this stack, the top electrode's planes 1 and 2, counted from the film, rearranged, with atoms up to 1.0 Å (rms) from its crystal's sites.", "In this stack, the bottom face reacted in the search and isn't abrupt, as the electrode took 2 of the film's N in each cell, against 7 of its cations in a plane.", "In this stack, the top face reacted in the search and isn't abrupt, as the electrode took 2 of the film's N in each cell, against 7 of its cations in a plane."]}, "run_times": ["r²SCAN+rVV10 relaxation of the film's bulk crystal in VASP (28 atoms): 6,604 s on 32 vCPUs (AMD EPYC).", "r²SCAN+rVV10, PBEsol, LDA, RPBE, TASK band edges of the film's bulk crystal in VASP (28 atoms): 261 s on 32 vCPUs (Intel Xeon).", "HSE06 band edges of the film's bulk crystal in VASP (28 atoms): 4,354 s on 32 vCPUs (AMD EPYC).", "r²SCAN+rVV10 Berry phases and PBEsol optical permittivity of the film's bulk crystal in VASP (28 atoms): 1,156 s on 32 vCPUs (AMD EPYC).", "r²SCAN+rVV10 relaxation of an electrode's bulk crystal in VASP (2 atoms): 327 s on 16 vCPUs (AMD EPYC).", "search for an interface's structure with the learned potential PET-MAD, 2 runs (98 atoms): 344 to 437 s each on 32 vCPUs (Intel Xeon).", "first relaxation of a capacitor with the learned potential PET-MAD, 8 runs (126 to 154 atoms): 12 to 18 s each on 8 vCPUs (AMD EPYC).", "r²SCAN+rVV10 relaxation of a capacitor in VASP, with steps from PET-MAD, 10 runs (126 to 154 atoms): 1,545 to 5,542 s each on 32 vCPUs (AMD EPYC, Intel Xeon).", "r²SCAN+rVV10 single point of a capacitor in VASP, with Bader charges by critic2 (154 atoms): 1,128 s on 32 vCPUs (AMD EPYC).", "PBEsol, LDA, RPBE single points of a capacitor in VASP (154 atoms): 1,151 s on 32 vCPUs (Intel Xeon).", "PBEsol single point of a capacitor in VASP (154 atoms): 1,042 s on 32 vCPUs (AMD EPYC).", "r²SCAN+rVV10 single point of a capacitor with spin in VASP (154 atoms): 3,282 s on 32 vCPUs (Intel Xeon).", "TASK single point of a capacitor in VASP (154 atoms): 778 s on 32 vCPUs (AMD EPYC).", "r²SCAN+rVV10 band edges and Berry phase of a crystal that repeats the film's middle in VASP (28 atoms): 196 s on 32 vCPUs (Intel Xeon)."]}